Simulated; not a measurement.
{"formula": "Mn2Pd8As", "space_group": "Immm", "property": "altermagnetism and spin splitting", "method": {"name": "r²SCAN", "program": "dft", "known_error": "Its classing of a given order agreed with a second analysis for all 137 antiferromagnets in our tests, so it is as sure as the calculated order and structure."}, "notes": ["The remaining notes are on the crystal's structure and ground state.", "r²SCAN can give a metal moments that are too large, or that the real one lacks, and can choose the wrong order."], "values": {"is_altermagnet": false, "largest_spin_moment_within_a_sphere_μB": 4.2}, "structure": {"cell": {"a": 4.457, "b": 5.668, "c": 13.433}, "sites": [["Mn", "4i", 0, 0, 0.1876], ["Pd", "4g", 0, 0.2443, 0], ["Pd", "4j", 0.5, 0, 0.3154], ["Pd", "8l", 0, 0.2609, 0.3612], ["As", "2c", 0.5, 0.5, 0]], "relaxed_in": "r²SCAN", "starting_structure": "a calculated one from the Alexandria database"}, "ground_state": {"method": "r²SCAN", "program": "dft", "energy_above_hull_meV_per_atom": 63, "magnetic_order": "antiferromagnetic"}, "notes_on_the_results": {"notes": ["In the calculated order, spins are parallel out to 4.46 Å, and opposed in all of the Mn–Mn pairs at 5.04 Å and in none at 5.67 Å. The real crystal's pattern can be another.", "It isn't an altermagnet, since a translation takes one spin's atoms to the other's, which makes the two spins' bands the same at every k-point. None of the orders that were searched is one.", "The remaining notes are on the crystal's structure and ground state.", "Another structure of this formula, one built by analogy with a form of Pt₈In₂As, in space group P4/mmm, lies 59 meV per atom below the crystal."]}}